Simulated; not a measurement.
{"formula": "Nb3WS6", "space_group": "P6_322", "property": "magnetic moments under pressure", "method": {"name": "r²SCAN, from cells of slightly less and more volume with the shape and atoms relaxed, at 0 K", "program": "dft", "known_error": "In our tests of r²SCAN on three strongly magnetic metals, the net moment's fall with pressure was within 12% of the measured one in two of them, but three times too small in YFe₂, and in 29 crystals whose d ln m/d ln V was 1 or more, another meta-GGA found no magnetic order in half, and typically differed by a factor of two in the rest."}, "notes": ["The values leave out spin–orbit coupling.", "The remaining notes are on the crystal's structure and ground state.", "The magnetic orders were compared without spin–orbit coupling, which is strong on W, and can change which is lowest.", "r²SCAN can give a metal moments that are too large, or that the real one lacks, and can choose the wrong order."], "caution": "The crystal's structure or ground state is in some doubt; see the notes after the results.", "structure": {"cell": {"a": 5.79, "c": 12.242}, "sites": [["Nb", "2a", 0, 0, 0], ["Nb", "4f", "1/3", "2/3", 0.5038], ["W", "2c", "1/3", "2/3", 0.25], ["S", "12i", 0.0048, 0.336, 0.1288]], "relaxed_in": "r²SCAN", "starting_structure": "a guess, made by putting other elements into another crystal's structure, and relaxing or resizing it with learned potentials"}, "values": {"log_moment_slope_with_log_volume": 1.52, "hydrostatic_bulk_modulus_GPa": 117}, "ground_state": {"method": "r²SCAN", "program": "dft", "energy_above_hull_meV_per_atom": 90, "magnetic_order": "antiferromagnetic"}, "notes_on_the_results": {"notes": ["With 2% less and more volume (steps of 0.02 in ln V), and the shape and atoms relaxed, in the same magnetic order, the pressure changes by +2.45 and −2.25 GPa, which is a bulk modulus of 117 GPa. Each 1% of volume changes a by 0.34% and c by 0.31%.", "The integral of the spin density's size, which is 0.12 μB per atom, changes by −3.21% when squeezed and by +2.88% when stretched, so d ln m/d ln V is 1.52.", "The remaining notes are on the crystal's structure and ground state.", "The ground state's bands, in r²SCAN, touch or overlap only slightly, and that functional can close a real gap."]}, "run_times": {"this_property": ["r²SCAN relaxation in a fixed cell, 6 runs (40 atoms, 120 k-points, spin-polarised): from 72 s (3 steps) to 7.3 min (5 steps) on 16 vCPUs, summing to 29 min."]}}